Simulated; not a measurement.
{"formula": "Li4Pt2CdZn", "space_group": "P-4m2", "property": "electric field gradients and quadrupole couplings", "method": {"name": "r²SCAN", "program": "dft", "known_error": "These runs use's own PAW data, which differ from the ground state's."}, "notes": ["The gradients are for atoms at rest. Vzz is the tensor's principal value of largest size. A coupling is the size of eQVzz/h, for the isotope's tabulated quadrupole moment Q (Stone, IAEA, INDC(NDS)-0833, 2021). A site's number counts its element's sites in the structure's order.", "Spin–orbit coupling is left out, which can move the gradients at and beside Pt. In our tests it moved some heavy elements' by next to nothing, and Bi's in Bi₂Se₃ by over half.", "We haven't compared a gradient at Pt with measurement, so the known error doesn't cover it."], "caution": "Some of these results are doubtful; see the notes after them.", "structure": {"cell": {"a": 4.258, "c": 6.466}, "sites": [["Li", "1a", 0, 0, 0], ["Li", "1c", 0.5, 0.5, 0.5], ["Li", "2g", 0, 0.5, 0.2713], ["Pt", "2g", 0, 0.5, 0.7277], ["Cd", "1b", 0.5, 0.5, 0], ["Zn", "1d", 0, 0, 0.5]], "relaxed_in": "r²SCAN", "starting_structure": "a calculated one from the Open Quantum Materials Database"}, "values": {"sites": {"Li1": {"Vzz_1e21_V_per_m2": -0.03}, "Li2": {"Vzz_1e21_V_per_m2": 0.02}, "Li3": {"Vzz_1e21_V_per_m2": 0.03}, "Pt": {"Vzz_1e21_V_per_m2": 2.89, "asymmetry": 0.74, "Vzz_axis": "at right angles to c"}, "Cd": {"Vzz_1e21_V_per_m2": -2.29, "asymmetry": 0.0}, "Zn": {"Vzz_1e21_V_per_m2": 0.35, "asymmetry": 0.0, "isotope": "67Zn", "quadrupole_coupling_size_MHz": 1.03, "highest_NQR_line_MHz": 0.31}}}, "ground_state": {"method": "r²SCAN", "program": "dft", "energy_above_hull_meV_per_atom": 0, "magnetic_order": "none"}, "notes_on_the_results": {"notes": ["At Pt, a coarser mesh of k-points changes the gradient by 6%.", "By Löwdin's projections in the DFT code, Pt's d orbitals hold 9.49 electrons, and dxy + dx²−y² − (dxz + dyz)/2 − dz² is −0.02, with z along the axis of Vzz. These counts move charge from anions to cations, so they compare only between sites with like neighbours, and to about 0.03 electron. A positive imbalance makes Vzz more positive, but uneven p orbitals, which aren't counted, often outweigh it.", "The gradient at Pt is what is left of large parts that cancel.", "At Li1, Li2, Li3, Cd and Zn, a coarser mesh of k-points may change the gradient by up to a quarter, or by 0.04 × 10²¹ V/m² where it is small.", "At Li1 the asymmetry comes out as 0.00, and 7Li's coupling and highest NQR line as 0.028 and 0.014 MHz. Only Vzz is given as a value, and it shows only that the gradient is near zero, since in a metal so small a one may be mostly the k-mesh's noise.", "At Li2 the asymmetry comes out as 0.00, and 7Li's coupling and highest NQR line as 0.019 and 0.009 MHz. Only Vzz is given as a value, and it shows only that the gradient is near zero, since in a metal so small a one may be mostly the k-mesh's noise.", "At Li3 the asymmetry comes out as 0.99, and 7Li's coupling and highest NQR line as 0.028 and 0.016 MHz. Only Vzz is given as a value, and it shows only that the gradient is near zero, since in a metal so small a one may be mostly the k-mesh's noise.", "Where the asymmetry is near 1, Vzz's sign and axis say little."]}, "run_times": {"this_property": ["r²SCAN single point with electric field gradients (8 atoms, 3,388 k-points): 59 s on 4 vCPUs (Intel Xeon).", "r²SCAN single point with electric field gradients on a coarser k-mesh as a check (8 atoms, 1,620 k-points): 24 s on 4 vCPUs (Intel Xeon).", "r²SCAN single point (8 atoms, 720 k-points): 35 s on 4 vCPUs (Intel Xeon).", "Together these used 7.9 vCPU-minutes."]}}